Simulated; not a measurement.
{"formula": "BaRu4Sb12", "space_group": "Im-3", "property": "surface energy and work function", "of": {"face": "(1 1 0)", "terminations": ["half a plane of Sb, with Ru2Sb2 at 1.03 Å beneath it as cut", "half a plane of Sb, with Sb at 1.06 Å beneath it as cut"]}, "method": {"name": "r²SCAN on a slab", "program": "dft", "known_error": "In our r²SCAN tests, work functions were 0.2 eV too low on average and up to 0.7 (37 faces of 16 crystals), and five elements' mean surface energies within 21% of measurement; compounds' are untested."}, "notes": ["The surface stress is rough: in our test on one face of a metal, it went from 0.8 to 1.9 N/m with the mesh and the thickness.", "The cut leaves half of one plane on each side, and a face that ends in a whole plane can have very different values.", "The slab's two sides differ, so its energy and stress are their means, and any pair of numbers is in the order of the terminations.", "The slab is bare and stoichiometric. A learned potential (PET-OMat) chose its cut and starting positions, from which r²SCAN relaxed it, with its middle held. A reconstruction may have been missed, and no other thickness was tried.", "The values leave out spin–orbit coupling."], "structure": {"cell": {"a": 9.378}, "sites": [["Ba", "2a", 0, 0, 0], ["Ru", "8c", 0.25, 0.25, 0.25], ["Sb", "24g", 0, 0.1596, 0.3444]], "relaxed_in": "r²SCAN", "starting_structure": "a calculated one from the Materials Project", "slab": {"atoms": 68, "thickness_A": 13.3, "surface_cell": {"a": 8.12, "b": 15.55, "gamma": 100.0}}}, "values": {"mean_surface_energy_J_per_m2": 1.06, "work_function_eV": [4.66, 4.68], "mean_tensile_surface_stress_averaged_over_directions_N_per_m": 0.1, "outer_atoms_move_out_from_slab_middle_A": [{"Sb": {"least": -0.11, "greatest": -0.01}}, {"Sb": 0.19}]}, "ground_state": {"method": "r²SCAN", "program": "dft", "energy_above_hull_meV_per_atom": 0, "magnetic_order": "none"}, "notes_on_the_results": {"notes": ["The cut breaks 6.4 Ru–Sb (2.65 Å), 4.8 Sb–Sb (2.92 to 2.99 Å) and 3.2 Ba–Sb (3.56 Å) bonds per nm², for the two new faces together.", "Another cut of this face gives 0.98 J/m², as the mean of its two sides.", "The remaining notes are on the crystal's structure and ground state.", "The ground state's Fermi level lies about 1.1 eV below a gap of about 0.5 eV, with 2 holes between them for every 17 atoms."]}, "run_times": {"this_property": ["The learned potential PET-OMat, first guess at the structure, which DFT may not use (17 atoms): 8 s on 4 vCPUs (AMD EPYC).", "The learned potential PET-OMat, screening and relaxations of candidate slabs, 3 runs (at most 112 atoms): from 76 s (1 face) to 2.8 min (8 faces) on 16 vCPUs, summing to 5.9 min.", "r²SCAN relaxation in a fixed cell, 5 runs (cell with vacuum): from 49 s (34 atoms, 25 k-points, 6 steps) to 8.9 min (68 atoms, 15 k-points, 6 steps) on 16 vCPUs, summing to 21 min.", "r²SCAN single point, 9 runs: from 90 s (17 atoms, 504 k-points) to 8.7 min (68 atoms, 28 k-points, cell with vacuum) on 16 vCPUs (Intel Xeon), summing to 35 min.", "Together these used 16 vCPU-hours.", "These runs were for 5 cuts of its faces together."]}}